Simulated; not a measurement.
{"formula": "C12H7LaN2O7", "space_group": "Cc", "property": "relaxed structure and formation energy", "method": {"name": "r²SCAN+rVV10", "program": "dft", "known_error": "On molecular and organic crystals with hydrogen in our tests, none with a Hubbard U, it put 14 formation energies 0.1 eV per atom below their measured enthalpies, and made volumes 5% too small, on average. Its competing phases and elements may have used one too. Put on one zero, their energies agreed within 0.13 meV per atom in nine of ten, but about one magnetic run in fifty ended in another state."}, "notes": ["The hull is built from a list of measured and predicted phases of these elements, in the same method. Most of those were relaxed by a learned potential and then loosely by DFT, which in a few left the potential's cell as it was.", "The formation energy leaves out zero-point energy, which matters with so much hydrogen.", "An organic compound can lie far above the hull and still keep, since its bonds change only over high barriers.", "The groups are judged by their atoms' distances, and leave out bonds to metals.", "A label such as C1 counts that element's sites, in the structure's order.", "Our list of phases has no other structure of this formula, so none was compared.", "The gap in r²SCAN+rVV10 is typically 20 to 30% too narrow, by our tests."], "structure": {"cell": {"a": 17.483, "b": 10.656, "c": 6.778, "beta": 111.1}, "sites": [["La", "4a", 0.001, 0.2473, -0.0069], ["C", "4a", 0.0079, 0.4439, 0.4071], ["C", "4a", 0.0768, -0.0022, 0.7964], ["C", "4a", 0.0894, 0.4563, 0.5814], ["C", "4a", 0.1354, 0.3509, 0.673], ["C", "4a", 0.154, 0.0767, 0.3481], ["C", "4a", 0.1922, 0.406, 0.2788], ["C", "4a", 0.2118, 0.2722, 0.3345], ["C", "4a", 0.2129, 0.3686, 0.8198], ["C", "4a", 0.2306, 0.0228, 0.4529], ["C", "4a", 0.2438, 0.4899, 0.8735], ["C", "4a", 0.2926, 0.2218, 0.4291], ["C", "4a", 0.2997, 0.0949, 0.491], ["O", "4a", 0.0091, 0.0554, 0.1979], ["O", "4a", 0.0837, 0.1106, 0.8564], ["O", "4a", 0.3187, 0.5001, 0.5184], ["O", "4a", 0.3581, 0.2893, 0.4556], ["O", "4a", 0.4157, 0.2807, 0.0914], ["O", "4a", 0.4654, 0.0415, 0.3455], ["O", "4a", 0.4873, 0.1634, 0.8257], ["N", "4a", 0.1165, 0.427, 0.137], ["N", "4a", 0.1461, 0.1973, 0.2909], ["H", "4a", 0.1104, 0.2582, 0.6265], ["H", "4a", 0.2346, 0.0746, 1.0011], ["H", "4a", 0.252, 0.2904, 0.8969], ["H", "4a", 0.342, 0.4121, 0.5045], ["H", "4a", 0.3602, 0.0557, 0.5699], ["H", "4a", 0.3916, 0.3641, 0.0563], ["H", "4a", 0.4382, 0.2579, -0.0162]], "relaxed_in": "r²SCAN+rVV10", "before_relaxation": {"source": "a measured one from the Crystallography Open Database", "space_group": "Cc", "cell": {"a": 17.724, "b": 10.682, "c": 7, "beta": 111.84}, "sites": [["La", "4a", 0, 0.246, 0], ["C", "4a", 0.0097, 0.4471, 0.4033], ["C", "4a", 0.076, 0.0008, 0.8002], ["C", "4a", 0.0912, 0.4597, 0.5776], ["C", "4a", 0.1366, 0.3542, 0.6696], ["C", "4a", 0.154, 0.0731, 0.3504], ["C", "4a", 0.1925, 0.4025, 0.2771], ["C", "4a", 0.2119, 0.2693, 0.3343], ["C", "4a", 0.2129, 0.3725, 0.8187], ["C", "4a", 0.2297, 0.0196, 0.4538], ["C", "4a", 0.2433, 0.4929, 0.8726], ["C", "4a", 0.2918, 0.2165, 0.4278], ["C", "4a", 0.2981, 0.0919, 0.489], ["O", "4a", 0.0098, 0.0521, 0.1994], ["O", "4a", 0.0828, 0.1117, 0.8649], ["O", "4a", 0.3171, 0.497, 0.5219], ["O", "4a", 0.3576, 0.2861, 0.4557], ["O", "4a", 0.4178, 0.2835, 0.1022], ["O", "4a", 0.467, 0.0444, 0.3463], ["O", "4a", 0.49, 0.1597, 0.822], ["N", "4a", 0.1175, 0.423, 0.1334], ["N", "4a", 0.146, 0.194, 0.2918], ["H", "4a", 0.116, 0.274, 0.6318], ["H", "4a", 0.2342, 0.0631, 0.9984], ["H", "4a", 0.2442, 0.3039, 0.8835], ["H", "4a", 0.3358, 0.4274, 0.5168], ["H", "4a", 0.3493, 0.0567, 0.5548], ["H", "4a", 0.3987, 0.3556, 0.0874], ["H", "4a", 0.4475, 0.2743, 0.0355]]}}, "values": {"formation_energy_eV_per_atom": -0.747, "energy_above_hull_meV_per_atom": 187, "cohesive_energy_eV_per_atom": 5.66, "band_gap_eV": 2.35, "gap_is_direct": true, "least_direct_gap_eV": 2.35, "density_g_per_cm3": 2.42, "volume_Å3_per_atom": 10.16, "magnetic_order": "none", "covalent_groups_of_non_metals_per_formula_unit": {"C12H5N2O6": 1, "H2O": 1}, "dimensions_of_bonding": 3, "is_polar": true, "nearest_neighbours_Å": {"O–H": 0.97, "C–H": 1.08, "C–O": 1.26, "C–N": 1.33, "La–O": 2.45}, "neighbours": {"La": "6 O at 2.45 to 2.61 Å and 2 N at 2.67 and 2.70 Å", "C1 and C2": "2 O at 1.26 Å (124° apart) and 1 C at 1.49 to 1.50 Å", "C3, C5, C6 and C7": "1 N at 1.33 to 1.35 Å and 2 C at 1.39 to 1.50 Å", "C4, C8, C9 and C12": "1 H at 1.08 Å and 2 C at 1.37 to 1.41 Å (C–C–C 118 to 120°)", "C10 and C11": "1 O at 1.31 to 1.33 Å and 2 C at 1.40 to 1.43 Å", "O1, O2, O6 and O7": "1 C at 1.26 Å and 1 La at 2.45 to 2.54 Å", "O3": "1 H at 1.04 Å and 1 C at 1.33 Å", "O4": "1 C at 1.31 Å, 1 H at 1.40 Å and 1 La at 2.45 Å", "O5": "2 H at 0.97 and 0.98 Å (107° apart) and 1 La at 2.61 Å", "N1 and N2": "2 C at 1.33 to 1.35 Å (121° apart) and 1 La at 2.67 to 2.70 Å", "H1, H2, H3 and H5": "1 C at 1.08 Å", "H4": "2 O at 1.04 and 1.40 Å (169° apart)", "H6 and H7": "1 O at 0.97 to 0.98 Å, facing 1 O at 1.88 to 1.89 Å (O–H···O 161°)"}, "lowest_mixture_of_other_formulas": [{"formula": "C", "share_of_atoms": 0.341}, {"formula": "NH4HCO3", "space_group": "Pccn", "share_of_atoms": 0.259, "formation_energy_eV_per_atom": -0.965, "structure_is_from": "the Materials Project"}, {"formula": "La(CO3)(OH)", "space_group": "P2_12_12_1", "share_of_atoms": 0.241, "formation_energy_eV_per_atom": -2.398, "structure_is_by_analogy": true}, {"formula": "NH4CH2O2N", "space_group": "Ibam", "share_of_atoms": 0.142, "formation_energy_eV_per_atom": -0.731, "structure_is_from": "the Materials Project"}, {"formula": "N2", "space_group": "P4_2/mnm", "share_of_atoms": 0.017, "formation_energy_eV_per_atom": -0.047, "structure_is_from": "the Materials Project"}], "energy_above_that_mixture_meV_per_atom": 187}, "measured": ["Measured at an unlisted temperature: a = 17.724 Å, b = 10.682 Å, c = 7.000 Å and β = 111.84° (Ji et al., RSC Adv., 2014; COD 7218956). The relaxed volume is 4.2% smaller. In the measured cell, the relaxed fractional coordinates put every atom but H within 0.08 Å of its measured place, and every H within 0.38 Å. A measured place of H is often rough, above all where it was found with X-rays, which hardly see H and put it too near the atom that it is bonded to."], "notes_on_the_results": {"notes": ["DFT reaches this structure both by itself and after a learned potential has taken the relaxation's first steps. No distortion of lower symmetry was looked for, except any that an order of spins or orbitals brings, so the crystal may be unstable against one.", "The formation energy is relative to double hcp La, graphite, O₂ molecules, N₂ molecules and H₂ molecules.", "No moments survive from a start with parallel spins.", "The band gap is direct, at the zone-boundary point k = (0.5, 0.5, 0). Here k is in the reciprocal axes of the conventional cell."]}, "run_times": {"relaxation_and_ground_state": ["The learned potential PET-MAD, first guess at the structure, which DFT may not use (58 atoms): 45 s on 4 vCPUs (AMD EPYC).", "r²SCAN+rVV10 single point, 3 runs (58 atoms): from 25 s (24 k-points, spin-polarised) to 32 s (72 k-points) on 16 vCPUs (AMD EPYC), summing to 86 s.", "r²SCAN+rVV10 relaxation, 2 runs (58 atoms, 10 steps): 34 s (12 k-points) and 38 s (24 k-points) on 16 vCPUs.", "r²SCAN+rVV10 single point with band energies, 2 runs (58 atoms, 24 k-points): 22 s (bands at 8 k-points) and 45 s (bands at 35 k-points) on 16 vCPUs (AMD EPYC).", "Together these used 63 vCPU-minutes."]}}